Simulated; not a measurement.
{"fragment": "Al(Me-amd)(CH3)", "formula": "AlC5H12N2", "covered_by": "N*, 12 in the cell, or 8.2 a nm²", "abbreviations": {"Me-amd": "N,N'-dimethylacetamidinate, C4H9N2"}, "face": "θ-CuAl₂(001)", "about": "Part of a network of reactions for the thermal atomic layer deposition of CuAl2 on itself. The slab was cut from the crystal at rev-vdW-DF2's lattice (a = 6.044, c = 4.870 Å), and is 7.1 Å thick, with its lowest 55% of atoms held and Al outermost. In rev-vdW-DF2 it had the lowest surface energy of 29 endings of 9 low-index faces that aren't polar, each in its smallest cell, at chemical potentials midway between those of the film's equilibria with its two neighbouring solids. In rev-vdW-DF2's tests of this slab with Cl, CO and an adatom, a finer k-mesh than the energies' moved an energy of adsorption by up to 0.07 eV (5.8%), a wider cell (where the site was the same) by 0.02 eV (1.8%), and more held layers by 0.10 eV (8.0%), where the percentages are of those energies' mean size. The film is taken to be this form of the crystal, though it may grow in another, or be amorphous.", "method": "Plane-wave PAW DFT in our DFT code. rev-vdW-DF2 made the structures and vibrations, from starts that learned potentials proposed, and r²SCAN+rVV10, optB88-vdW and RPBE are single points on those structures. optB88-vdW is close kin to rev-vdW-DF2, so their agreement shows little. RPBE has no dispersion, so it binds large fragments too weakly, to the slab and to each other. A star marks what is adsorbed. Energies are electronic, with no zero-point energy unless they say so. PET-MAD ran with D3 dispersion. The slab is Al64Cu24, with its lowest 48 atoms held, in a cell of 1.46 nm² by 25 Å, with a dipole correction. Its k-mesh is 3×3 for structures and 3×3 for energies, which are extrapolated from a Gaussian smearing of 0.2 eV. Each energy had a search for lower electronic states. rev-vdW-DF2's also tested for a magnet, and the other methods have spin only where it found one. In a bond or a structure the slab's atoms are marked (s) and the layer's (l), and z is from the slab's highest atom under the layer alone. Atoms count as bonded within 1.22 times the sum of their covalent radii plus 0.1 Å, and hollows of different stacking aren't told apart. Wavenumbers are with the slab held still, so by the reduced mass the stretch of a bond to one of its atoms is too low, by up to about half where that atom is much the lighter. The layer is held still too, so the stretch of a heavy atom's bond to one of its light atoms can be several times too low. The layer's copies are spectators, and whatever the equation names is added to them. Every structure has that same count, which stay whole on the slab but are arranged anew, and its energy is taken against the layer alone, as its own search arranged it, which needn't be the lowest way. What is added can squeeze the spectators into the rest of a small cell, which can cost more than on a wide face at this coverage. Only a metal atom that is added, bare or in a complex, may bond to spectators, and not if one of its ligands is their like. Any other bond to one counts as another species, and so as another step. Whether such a layer would form, or last at a process's temperature, isn't tested here.", "the_layer_alone_in_rev-vdW-DF2": {"copies_by_their_bonds": {"N to 3 Al": 8, "N to 3 Al and 1 Cu": 4}, "it_rebuilds_the_face": "It moves atoms of the slab by up to about 1.5 Å."}, "known_errors": ["Against 9 binding energies of H, O and small molecules on Ru, Rh and Ir, derived from measurements, the mean absolute error was 0.33 eV (29% of the mean size) in rev-vdW-DF2, 0.49 (43%) in r²SCAN+rVV10, 0.33 (29%) in optB88-vdW and 0.29 (25%) in RPBE. In rev-vdW-DF2, all of them were too strong. RPBE's error is mostly that of NH₃ and two alkanes, which it binds too weakly or not at all. In rev-vdW-DF2, 7 differences between them of over 0.2 eV (0.61 on average) were 25% off, and 100% had the right sign. So rev-vdW-DF2 missed our pass mark (0.2 eV and 25%, with differences under 50% off and 85% right in sign). Trends between faces are barely tested. No measured case had a halogen, a precursor or a large ligand, or was on Mo or a compound.", "In all 26 whole reactions that were checked against tabulated enthalpies (of metal halides, carbonyls and RuO₄), all four methods put the way from the gaseous precursor to the film too far uphill, by a mean 1.6 to 1.9 eV a molecule (47% to 57% of the mean size). Their spread doesn't show this error, and how it's shared among the steps is unknown.", "That check is of clean faces. Among spectators only two values were checked, water's binding among O on Ru and CO's barrier to burning among O on Rh (with 0.44 of a layer, against the measured 0.5), and the mean absolute error was 0.18 eV (20% of the mean size) in rev-vdW-DF2, 0.33 (37%) in r²SCAN+rVV10, 0.18 (21%) in optB88-vdW and 0.27 (30%) in RPBE. These are too few for a pass.", "A lower arrangement may exist. A fragment that is no step's reactant has seldom had such a start.", "Of 161 random states and tops on covered faces, a search twice as long from another seed found one lower by over 0.1 eV for 29 (18%), by 1.12 eV at most, and only a higher one for 25. It found one for 1 of the 2 that had none.", "In 14 random cases with no spin in the narrower cells, VASP's r²SCAN+rVV10 gave the saddles' heights over their two ends within 0.008 eV of this program's on average (1.0% of their mean size), and 0.04 eV at worst."], "search": "The learned potential PET-MAD relaxed 56 starts, and then 96 changes to the lowest. Some were set aside, as two spectators came within bonding distance (5 starts); one of the slab's atoms left its site (2 starts); it broke up (1 start). Another learned potential relaxed the lowest again. DFT relaxed 4 of the proposed structures.", "reaction": "Al(solid) + 5 CH4(g) + 2 NH3(g) → Al(Me-amd)(CH3)* + 7 H2(g)", "its_energy_eV": {"covered": {"rev-vdW-DF2": 1.69, "r²SCAN+rVV10": 1.82, "optB88-vdW": 1.28, "RPBE": 4.69, "range": "3.41 eV, 144% of their mean size (0.54 eV without RPBE)", "signs": "agree"}, "clean": {"rev-vdW-DF2": 2.52, "r²SCAN+rVV10": 3.1, "optB88-vdW": 2.13, "RPBE": 4.87}}, "rise_from_the_clean_face_eV": {"rev-vdW-DF2": -0.82, "r²SCAN+rVV10": -1.28, "optB88-vdW": -0.85, "RPBE": -0.17, "range": "1.11 eV, 142% of their mean size (0.46 eV without RPBE)", "signs": "agree"}, "in_rev-vdW-DF2": {"bonded": "Al to 3 Al; N to 1 Al (×2); C to 1 Al; Al to a spectator's N", "bonded_on_the_clean_face": "Al to 3 Al; N to 1 Al (×2); C to 1 Al", "bonds_to_the_slab_Å": {"Al1–Al(s)": [2.98, 3.07, 3.08], "N10–Al(s)": [1.95], "C11–Al(s)": [2.1], "N16–Al(s)": [1.98]}, "own_bonds_Å": {"Al1–C2": 1.96, "Al1–N10": 1.95, "C6–N10": 1.48, "Al1–C11": 2.54, "N10–C11": 1.54, "C11–C12": 1.54, "Al1–N16": 1.99, "C11–N16": 1.53, "N16–C17": 1.49}, "bader_charge_e": -0.79, "bader_charges_e": {"Al1": 2.36, "C2": -0.71, "C6": 0.3, "N10": -1.5, "C11": -0.09, "C12": -0.01, "N16": -1.46, "C17": 0.28}, "work_function_eV": {"the_layer_alone": 4.26, "with_it": 3.76}, "to_the_nearest_spectators_Å": ["Al1–N(l) 1.88", "H9–N(l) 2.73", "H7–N(l) 2.88"], "structure_Å": "Al1 0.00 0.00 1.28; C2 0.57 0.26 3.14; H3 0.83 1.31 3.33; H4 1.48 -0.33 3.36; H5 -0.18 -0.03 3.89; C6 -2.24 1.84 1.52; H7 -1.66 2.74 1.27; H8 -2.10 1.67 2.60; H9 -3.30 2.07 1.33; N10 -1.73 0.70 0.72; C11 -2.43 -0.66 0.96; C12 -3.08 -0.71 2.35; H13 -2.38 -0.50 3.18; H14 -3.89 0.03 2.41; H15 -3.53 -1.69 2.52; N16 -1.19 -1.55 0.91; C17 -1.22 -2.73 1.81; H18 -2.08 -3.39 1.58; H19 -1.27 -2.44 2.87; H20 -0.29 -3.30 1.66; Al(s) 2.38 -1.11 -0.13; Al(s) -1.53 0.98 -1.20; Al(s) -0.39 -2.25 -0.76; Al(s) -4.18 -0.98 -0.15; N(l) 1.32 0.41 0.01; N(l) -5.17 3.61 0.08; N(l) -2.15 5.24 -0.07"}, "notes": ["Al(Me-amd)(CH3)* is bound differently on the clean face (Al to 3 Al; N to 1 Al (×2); C to 1 Al), so the two faces' values are of unlike states."], "doubts": ["Some of these results are doubtful; see the notes after them."], "notes_on_the_results": {"doubts": ["Al(Me-amd)(CH3)*, with the layer, moves an atom of the slab by about 1.5 Å, so it doesn't simply lie on the face as that was cut."]}, "run_times": ["a search for a fragment's layers with the learned potential PET-MAD (112 atoms): 2,345 s on 16 vCPUs (AMD EPYC).", "anneals by molecular dynamics, and relaxations with a learned potential, and not DFT (100 atoms): 89 s on one shared H100.", "relaxations with a learned potential, and not DFT, 2 runs (100 to 120 atoms): 1 to 2 s each on one shared H100.", "rev-vdW-DF2 relaxation of a slab in our DFT code, 9 runs (100 to 120 atoms): 64 to 1,106 s each on 16 vCPUs (AMD EPYC, Intel Xeon).", "rev-vdW-DF2 single point on a slab in our DFT code, with a search for lower electronic states, 4 runs (100 to 120 atoms): 45 to 1,477 s each on 16 vCPUs (AMD EPYC, Intel Xeon).", "a search for a fragment's poses with the learned potential PET-MAD (108 atoms): 1,035 s on 16 vCPUs (AMD EPYC).", "a search for a fragment's poses among spectators with the learned potential PET-MAD (120 atoms): 675 s on 16 vCPUs (Intel Xeon).", "r²SCAN+rVV10 single point on a slab in our DFT code, with a search for lower electronic states, 2 runs (100 to 120 atoms): 128 to 367 s each on 16 vCPUs (AMD EPYC, Intel Xeon).", "optB88-vdW single point on a slab in our DFT code, with a search for lower electronic states, 2 runs (100 to 120 atoms): 57 to 109 s each on 16 vCPUs (AMD EPYC).", "RPBE single point on a slab in our DFT code, with a search for lower electronic states, 2 runs (100 to 120 atoms): 43 to 45 s each on 16 vCPUs (AMD EPYC).", "rev-vdW-DF2 force constants of an adsorbate by finite differences in our DFT code, 4 runs (120 atoms): 815 to 2,883 s each on 16 vCPUs (AMD EPYC, Intel Xeon)."]}